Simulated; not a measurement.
{"formula": "InS", "space_group": "R3m", "property": "band gap under pressure", "method": {"name": "r²SCAN+rVV10, from cells of slightly less and more volume with the shape and atoms relaxed, at 0 K", "program": "dft", "known_error": "In our tests of r²SCAN on nine mostly stiff crystals without moments, the gap's dE/d ln V was on average 1.0 eV from the measured one and its dE/dP 7 meV per GPa, though a soft crystal's error per GPa can be many times that."}, "notes": ["Its molecules, chains or layers are only weakly bound to one another, so the modulus, and any slope per GPa, is rough.", "The remaining notes are on the crystal's structure and ground state.", "The gap in r²SCAN+rVV10 is typically 20 to 30% too narrow, by our tests."], "caution": "Some of these results are doubtful; see the notes after them.", "values": {"gap_slope_with_pressure_meV_per_GPa": -33.3, "gap_slope_with_log_volume_eV": 0.93, "least_direct_gap_slope_with_log_volume_eV": 0.93, "hydrostatic_bulk_modulus_GPa": 27.8}, "structure": {"cell": {"a": 3.869, "c": 24.354}, "sites": [["In", "3a", 0, 0, 0], ["In", "3a", 0, 0, 0.1146], ["S", "3a", 0, 0, 0.2853], ["S", "3a", 0, 0, 0.4959]], "relaxed_in": "r²SCAN+rVV10", "starting_structure": "a calculated one from the Open Quantum Materials Database"}, "ground_state": {"method": "r²SCAN+rVV10", "program": "dft", "energy_above_hull_meV_per_atom": 14, "band_gap_eV": 1.21, "magnetic_order": "none"}, "notes_on_the_results": {"notes": ["With 2% less and more volume (steps of 0.02 in ln V), and the shape and atoms relaxed, the pressure changes by +0.63 and −0.48 GPa, which is a bulk modulus of 27.8 GPa. Each 1% of volume changes a by 0.17% and c by 0.67%.", "The r²SCAN+rVV10 gap changes by −17 meV when squeezed and by +20 meV when stretched, so dE/d ln V is 0.93 eV and dE/dP is −33.3 meV per GPa.", "The gap stays direct, so the least direct gap has nearly the same slope.", "A slope of under 1 eV in the volume is within the method's error, so even its sign is unsure.", "The remaining notes are on the crystal's structure and ground state.", "The crystal lies 14 meV per atom above another structure of this formula, a measured one (COD 1540925) in space group Pnnm."]}, "run_times": {"this_property": ["r²SCAN+rVV10 relaxation in a fixed cell, 7 runs (4 atoms, 432 k-points): from 7 s (1 step) to 15 s (4 steps) on 4 vCPUs (AMD EPYC), summing to 74 s.", "r²SCAN+rVV10 single point with band energies, 3 runs (4 atoms, 100 k-points, bands at 48 k-points): 7 s each on 4 vCPUs (AMD EPYC), summing to 21 s.", "Together these used 6.3 vCPU-minutes."]}}